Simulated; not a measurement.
{"formula": "ScHfIrPt", "space_group": "F-43m", "property": "orbital make-up of the electronic states", "method": {"name": "r²SCAN, with Löwdin's projections of the states", "program": "our DFT code", "known_error": "In our tests on 61 crystals, our DFT code and VASP agreed within 0.05 eV on a centre and 1 point on a share nine times in ten, but another choice of orbitals often changes a share by 10 to 60% of itself, and typically moves a centre by 0.1 eV, or by 0.3 for an early metal's d and 0.7 for a metal's p."}, "notes": ["Our DFT code projects the states on free atoms' orbitals, made orthogonal by Löwdin's method, and our own script averages over energy, so counts and shares are approximate.", "A shell's centre is the mean energy of the middle 80% of its filled states, over all its element's atoms, and its marks are the means around their 10% and 90% points. Its count includes its share of the bonds, so a formally empty shell has one too.", "Energies are from the Fermi level, and states are counted down to −12 eV, or −17 for Sc 3d and Hf 5d. A shell may have gaps between its marks, so its centre is a mean and needn't be a level. Weight in a distant band can pull a mark far out, and the centre too.", "Densities of states are of both spins, and are converged to about 5%, except beside narrow peaks and in dips. Those at the Fermi level are averaged over about 0.1 eV, so beside a steep edge they take in its tail.", "The rest of the states lies in shells that aren't named, such as most elements' outer s, or in no orbital, as between the atoms. Most metals' empty p shells aren't projected on, so their neighbours' counts and shares take in part of that weight.", "The d shell of Sc is wide enough to take in part of the neighbours' states, so its weight in the filled states and at the Fermi level can be too high.", "These states are calculated without spin–orbit coupling, which would split Hf 5d, Ir 5d and Pt 5d."], "structure": {"cell": {"a": 6.547}, "sites": [["Sc", "4a", 0, 0, 0], ["Hf", "4b", 0.5, 0.5, 0.5], ["Ir", "4c", 0.25, 0.25, 0.25], ["Pt", "4d", 0.75, 0.75, 0.75]], "relaxed_in": "r²SCAN", "starting_structure": "a calculated one from the Alexandria database"}, "values": {"filled_shells": {"Sc 3d": {"electrons_per_atom": 1.8, "centre_eV": -3.29, "lower_mark_eV": -5.6, "upper_mark_eV": -0.5}, "Hf 5d": {"electrons_per_atom": 2.9, "centre_eV": -3.56, "lower_mark_eV": -5.6, "upper_mark_eV": -0.7}, "Ir 5d": {"electrons_per_atom": 8.0, "centre_eV": -3.28, "lower_mark_eV": -5.0, "upper_mark_eV": -1.7}, "Pt 5d": {"electrons_per_atom": 8.9, "centre_eV": -4.21, "lower_mark_eV": -5.4, "upper_mark_eV": -2.1}}, "states_at_the_fermi_level_per_eV_per_atom": 0.65, "mean_states_per_eV_per_atom_in_ranges_from_the_fermi_level": {"−1.5 to 0 eV": 0.41, "−0.3 to 0 eV": 0.62, "0 to 0.3 eV": 0.7, "0 to 1.5 eV": 0.97}, "shares_at_the_fermi_level_percent": {"Hf 5d": 26, "Sc 3d": 20, "Ir 5d": 20, "Pt 5d": 14, "the rest": 20}, "states_at_the_fermi_level_per_eV_per_atom_of_its_element": {"Sc 3d": 0.52, "Hf 5d": 0.68, "Ir 5d": 0.52, "Pt 5d": 0.36}}, "ground_state": {"method": "r²SCAN", "program": "our DFT code", "energy_above_hull_meV_per_atom": 100, "magnetic_order": "none"}, "notes_on_the_results": {"notes": ["Within 1.5 eV of the Fermi level the density of states, per eV and atom and averaged over about 0.1 eV, is highest (1.40) at +1.45 eV. Within 1.5 eV of the Fermi level it is lowest (0.21) at −1.15 eV."]}, "run_times": {"this_property": ["Our DFT code, r²SCAN single point with density of states (4 atoms, 9×9×9 k-mesh, 17×17×17 k-mesh for the density of states): 31 s on 4 vCPUs (Intel Xeon)."]}}